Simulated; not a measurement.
{"formula": "La2O2(SO4)", "space_group": "C2/c", "property": "relaxed structure and ground state", "method": {"name": "rev-vdW-DF2", "program": "VASP 6.6.1", "in_general": "The crystal is relaxed with density functional theory in VASP, a plane-wave PAW code, using rev-vdW-DF2, a nonlocal van der Waals functional, with spin. DFT starts from a learned potential's guess (PET-MAD or PET-OMat) where that lies near the starting structure, and from the starting structure too where the guess goes far. A few collinear magnetic orders are tried wherever a moment survives, and the relaxation keeps the starting symmetry unless such an order lowers it. All this is at 0 K, for perfectly ordered crystals, without zero-point energy, spin–orbit coupling or a Hubbard U. VASP gives the energies, forces and stresses, and our own optimiser moves the atoms and the cell, with the stress corrected for the finite cutoff."}, "values": {"volume_Å3_per_atom": 13.7, "density_g_per_cm3": 5.47, "formation_energy_eV_per_atom": -2.862, "band_gap_eV": 4.67, "least_direct_gap_eV": 4.86, "magnetic_order": "none"}, "structure": {"cell": {"a": 14.377, "b": 4.283, "c": 8.378, "beta": 107.07}, "sites": [["La", "8f", 0.1673, 0.0062, 0.0837], ["S", "4e", 0, 0.4436, 0.25], ["O", "8f", 0.001, 0.2381, 0.3956], ["O", "8f", 0.0898, 0.3626, 0.7935], ["O", "8f", 0.2471, 0.4866, 0.6235]], "relaxed_in": "rev-vdW-DF2", "starting_structure": "a calculated one from the Materials Project", "before_relaxation": {"space_group": "C2/c", "cell": {"a": 14.371, "b": 4.28, "c": 8.373, "beta": 107.07}, "sites": [["La", "8f", 0.1673, 0.0059, 0.0836], ["S", "4e", 0, 0.442, 0.25], ["O", "8f", 0.0009, 0.2387, 0.3939], ["O", "8f", 0.0887, 0.3661, 0.7932], ["O", "8f", 0.2473, 0.4868, 0.6236]]}}, "notes_on_the_results": {"notes": ["Relaxed La₂O₂(SO₄): space group C2/c, 18 atoms in the primitive cell, 13.70 Å³ per atom, 5.47 g/cm³", "Neighbours: La has 8 O at 2.38 to 2.82 Å [1 more O at 3.39 Å]. S has 4 O (2 at 1.49 and 2 at 1.50 Å). O1 has 1 S at 1.50 Å and 2 La at 2.66 and 2.67 Å. O2 has 1 S at 1.49 Å and 2 La at 2.81 and 2.82 Å. O3 has 4 La at 2.38 to 2.43 Å. The shortest La–La distance is 3.73 Å.", "Formation energy: −2.862 eV per atom, from double hcp La (space group P6_3/mmc), orthorhombic S₈ (space group Fddd) and O₂ molecules.", "Magnetism: no moments survive from a start with parallel spins.", "Band gap (rev-vdW-DF2): 4.67 eV, indirect, from a point near k = (0.54, 0.29, −0.42) to Γ. The least direct gap is 4.86 eV, at Γ. Here k is in the reciprocal axes of the conventional cell."]}, "run_times": {"this_calculation": ["VASP, rev-vdW-DF2 single point, 2 runs (18 atoms): 68 s (24 k-points, spin-polarised, light settings) and 2.8 min (108 k-points) on 32 vCPUs (AMD EPYC).", "The learned potential PET-OMat, finite-difference Hessian to precondition DFT's relaxation (18 atoms): 10 s on 4 vCPUs (AMD EPYC).", "VASP, rev-vdW-DF2 relaxation (18 atoms, 24 k-points, 3 steps): 2.9 min on 32 vCPUs (AMD EPYC).", "VASP, rev-vdW-DF2 single point with band energies (18 atoms, 36 k-points, bands at 149 k-points): 7.1 min on 32 vCPUs (AMD EPYC).", "Together these used 7.4 vCPU-hours."]}}